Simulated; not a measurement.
{"formula": "SrCu4Si", "space_group": "Cmmm", "property": "Bader charges", "method": {"name": "r²SCAN, with Bader's analysis of the density", "program": "our DFT code", "known_error": "In our tests on over 100 crystals, our DFT code's and VASP's mean charges of an element differed by 0.01 e in the median, and by about 0.3 e at most, in perchlorates, where our DFT code's match a calculation with all the electrons."}, "notes": ["A Bader charge is not an oxidation state: in a salt it's usually smaller, and in an alloy it also counts how the atoms share the space.", "Our own script averages the atoms' charges, and gives any maximum of the density on a bond between two like atoms of a non-metal or metalloid to those atoms.", "Electrons between the atoms, as in an electride, count as an atom's unless the density has a maximum there."], "structure": {"cell": {"a": 5.373, "b": 8.715, "c": 4.023}, "sites": [["Sr", "2a", 0, 0, 0], ["Cu", "4f", 0.25, 0.25, 0.5], ["Cu", "4i", 0, 0.346, 0], ["Si", "2c", 0.5, 0, 0.5]], "relaxed_in": "r²SCAN", "starting_structure": "a calculated one from the Alexandria database"}, "values": {"mean_charges_e": {"Sr": 1.34, "Cu": -0.26, "Si": -0.31}, "mean_basin_volumes_Å3": {"Sr": 17.0, "Cu": 14.9, "Si": 17.5}}, "ground_state": {"method": "r²SCAN", "program": "our DFT code", "energy_above_hull_meV_per_atom": 47, "magnetic_order": "none"}, "run_times": {"this_property": ["Our DFT code, r²SCAN single point with Bader charges (6 atoms, 864 k-points): 28 s on 4 vCPUs (AMD EPYC)."]}}